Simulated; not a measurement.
{"layers_of": "F", "formula": "F", "series": "Only the coverage changes.", "face": "tetragonal MoSi₂(110)", "about": "Part of a network of reactions for the thermal atomic layer deposition of MoSi2 on itself. The slab was cut from the crystal at rev-vdW-DF2's lattice (a = 3.215, c = 7.867 Å), and is 6.8 Å thick, with its lowest 50% of atoms held and Mo and Si outermost. In rev-vdW-DF2 its surface energy is 8% above that of the lowest face that was tried, (112), at chemical potentials midway between those of the film's equilibria with its two neighbouring solids. In rev-vdW-DF2's tests of this slab with Cl, CO and an adatom, a finer k-mesh than the energies' moved an energy of adsorption by up to 0.005 eV (0.2%), a wider cell (where the site was the same) by 0.007 eV (0.3%), and more held layers by 0.04 eV (2.1%), where the percentages are of those energies' mean size. The film is taken to be this form of the crystal, though it may grow in another, or be amorphous.", "method": "Plane-wave PAW DFT in our DFT code. rev-vdW-DF2 made the structures and vibrations, from starts that learned potentials proposed, and r²SCAN+rVV10, optB88-vdW and RPBE are single points on those structures. optB88-vdW is close kin to rev-vdW-DF2, so their agreement shows little. RPBE has no dispersion, so it binds large fragments too weakly, to the slab and to each other. A star marks what is adsorbed. Energies are electronic, with no zero-point energy unless they say so. PET-MAD ran with D3 dispersion. The slab is Mo28Si56, with its lowest 42 atoms held, in a cell of 1.25 nm² by 22.5 Å, with a dipole correction. Its k-mesh is 2×2 shifted for structures and 3×3 for energies, which are extrapolated from a Gaussian smearing of 0.2 eV. Each energy had a search for lower electronic states. rev-vdW-DF2's also tested for a magnet, and the other methods have spin only where it found one. Each layer is the lowest that was found with every copy whole and touching the slab, and with no atom of the slab over about 1.8 Å from its site. It has to repeat with the cell, so an order that doesn't fit is missed. Copies may not come within bonding distance, of about 1.25 single bonds, except by metal, Si or B atoms, or as bare P. Nothing here tests a layer against breaking up, or against a compound of the film.", "known_errors": ["Against 9 binding energies of H, O and small molecules on Ru, Rh and Ir, derived from measurements, the mean absolute error was 0.33 eV (29% of the mean size) in rev-vdW-DF2, 0.49 (43%) in r²SCAN+rVV10, 0.33 (29%) in optB88-vdW and 0.29 (25%) in RPBE. In rev-vdW-DF2, all of them were too strong. RPBE's error is mostly that of NH₃ and two alkanes, which it binds too weakly or not at all. In rev-vdW-DF2, 7 differences between them of over 0.2 eV (0.61 on average) were 25% off, and 100% had the right sign. So rev-vdW-DF2 missed our pass mark (0.2 eV and 25%, with differences under 50% off and 85% right in sign). Trends between faces are barely tested. No measured case had a halogen, a precursor or a large ligand, or was on Mo or a compound.", "Against the 7 densest layers seen in vacuum on Ru and Rh, the mean absolute error was 0.10 of a layer (17% of the mean size) in rev-vdW-DF2, 0.14 (23%) in r²SCAN+rVV10, 0.10 (17%) in optB88-vdW and 0.08 (14%) in RPBE. Ours end where one more molecule binds by under 30 kT, partly at assumed temperatures, and Cl's and Br's were 56% and 31% too dense in rev-vdW-DF2, though slow sticking may limit the measured ones. Against 2 measured falls of binding with coverage on Ru, the mean absolute error was 0.18 eV (41% of the mean size) in rev-vdW-DF2, 0.15 (34%) in r²SCAN+rVV10, 0.18 (40%) in optB88-vdW and 0.07 (16%) in RPBE. So rev-vdW-DF2 met our pass mark (20% in the layers, and 0.2 eV and 50% in the falls). No measured case was of a large ligand, or on Mo or a compound.", "For 42 random fragments and faces, a search twice as long from another seed differed by 0.010 eV a copy on average over 216 counts (4% of their mean change with coverage), and 0.24 at worst, where no atom of the slab had moved by over 0.8 Å. Where one had, it was 0.037 eV a copy on average over 69 counts (11% of their mean change with coverage), and 0.23 at worst.", "In 54 random cases with no spin in the narrower cells, VASP's r²SCAN+rVV10 gave the changes in a copy's mean energy with coverage within 0.011 eV of this program's on average (2.4% of their mean size), and 0.05 eV at worst."], "search": "At each count the learned potential PET-MAD began 64 to 96 relaxations, of ordered and random arrangements and of changes to the lowest. Another learned potential also ranked the lowest, with short anneals. DFT relaxed up to 4 of each count, and a lower one may exist.", "reaction": "½ F2(g) → F*", "how_to_read": "A further copy's energy is the mean for those added since the row before. Structures have z from the clean slab's highest atom. Only the last listed copy vibrates, with everything else still, and it needn't be a typical one.", "clean_face_in_rev-vdW-DF2": {"sides_Å": [[12.02, 0.0], [-6.0, 10.42]], "repeats_of_its_smallest_cell": 7, "work_function_eV": 4.45, "highest_atoms_Å": "Si -1.30 7.20 -2.26; Si -4.73 10.17 -2.26; Si 2.13 4.22 -2.26; Si 2.99 8.68 -2.26; Si 5.56 1.24 -2.26; Si 6.42 5.71 -2.26; Si 9.86 2.73 -2.26; Si 0.45 9.17 -2.26; Si 3.02 1.73 -2.26; Si 3.88 6.20 -2.26; Si 10.75 0.25 -2.26; Si 7.31 3.22 -2.26; Si -3.84 7.69 -2.26; Si -0.41 4.71 -2.26; Mo -2.14 9.67 -2.31; Mo 0.43 2.23 -2.31; Mo 1.29 6.70 -2.31; Mo 8.16 0.74 -2.31; Mo 4.72 3.72 -2.31; Mo 5.58 8.19 -2.31; Mo -3.00 5.21 -2.31; Si -0.90 9.43 0.00; Si 1.68 1.99 0.00; Si 2.54 6.45 0.00; Si 9.40 0.50 0.00; Si 5.97 3.48 0.00; Si 6.83 7.94 0.00; Si -1.76 4.97 0.00; Si 0.04 6.94 0.00; Si -3.39 9.92 0.00; Si 3.48 3.96 0.00; Si 4.34 8.43 0.00; Si 6.91 0.99 0.00; Si 7.77 5.45 0.00; Si -0.82 2.48 0.00; Mo -2.57 7.44 -0.11; Mo 0.00 0.00 -0.11; Mo 0.86 4.46 -0.11; Mo 1.72 8.93 -0.11; Mo 4.29 1.49 -0.11; Mo 5.15 5.95 -0.11; Mo 8.59 2.98 -0.11"}, "layers": [{"copies": 1, "per_nm²": 0.8, "each_further_copy_eV": {"rev-vdW-DF2": -3.72, "r²SCAN+rVV10": -3.88, "optB88-vdW": -3.81, "RPBE": -3.5, "range": "0.38 eV, 10% of their mean size (0.16 eV without RPBE)", "signs": "agree"}, "in_rev-vdW-DF2": {"copies_by_their_bonds": {"F to 1 Si": 1}, "bonds_to_the_slab_Å": {"F–Si": "1.67"}, "mean_bader_charge_e": -0.88, "work_function_eV": 4.69, "largest_move_of_a_slab_atom_Å": 0.37, "the_last_copy's_wavenumbers_cm-1": "118 135 547", "structure_Å": "F 9.61 0.46 2.03"}}, {"copies": 3, "per_nm²": 2.4, "each_further_copy_eV": {"rev-vdW-DF2": -3.67, "r²SCAN+rVV10": -3.81, "optB88-vdW": -3.77, "RPBE": -3.44, "range": "0.37 eV, 10% of their mean size (0.14 eV without RPBE)", "signs": "agree"}, "mean_of_all_copies_eV": {"rev-vdW-DF2": -3.69, "r²SCAN+rVV10": -3.84, "optB88-vdW": -3.78, "RPBE": -3.46}, "in_rev-vdW-DF2": {"copies_by_their_bonds": {"F to 1 Si": 3}, "bonds_to_the_slab_Å": {"F–Si": "1.67"}, "to_the_nearest_other_copy_Å": "4.54 to 5.04", "mean_bader_charge_e": -0.87, "work_function_eV": 5.17, "largest_move_of_a_slab_atom_Å": 0.37, "the_last_copy's_wavenumbers_cm-1": "115 129 552", "structure_Å": "F 6.12 3.47 2.03; F -0.95 2.48 2.00; F 4.17 8.45 2.00"}}, {"copies": 7, "per_nm²": 5.6, "each_further_copy_eV": {"rev-vdW-DF2": -3.58, "r²SCAN+rVV10": -3.79, "optB88-vdW": -3.65, "RPBE": -3.2, "range": "0.59 eV, 17% of their mean size (0.21 eV without RPBE)", "signs": "agree"}, "mean_of_all_copies_eV": {"rev-vdW-DF2": -3.63, "r²SCAN+rVV10": -3.81, "optB88-vdW": -3.7, "RPBE": -3.31}, "in_rev-vdW-DF2": {"copies_by_their_bonds": {"F to 1 Mo and 1 Si": 4, "F to 1 Si": 3}, "bonds_to_the_slab_Å": {"F–Mo": "2.29 to 2.32", "F–Si": "1.65 to 1.77"}, "to_the_nearest_other_copy_Å": "2.40 to 4.50", "mean_bader_charge_e": -0.85, "work_function_eV": 5.55, "largest_move_of_a_slab_atom_Å": 0.47, "the_last_copy_is_bonded": "F to 1 Si", "the_last_copy's_wavenumbers_cm-1": "115 139 571", "structure_Å": "F -2.18 4.33 1.42; F -3.13 9.12 1.48; F 8.24 6.11 1.38; F 2.76 6.42 2.00; F 9.17 1.29 1.52; F 6.09 3.38 2.10; F 1.89 2.01 2.07"}}, {"copies": 10, "per_nm²": 8.0, "each_further_copy_eV": {"rev-vdW-DF2": -3.48, "r²SCAN+rVV10": -3.64, "optB88-vdW": -3.57, "RPBE": -3.12, "range": "0.52 eV, 15% of their mean size (0.16 eV without RPBE)", "signs": "agree"}, "mean_of_all_copies_eV": {"rev-vdW-DF2": -3.58, "r²SCAN+rVV10": -3.76, "optB88-vdW": -3.66, "RPBE": -3.25}, "in_rev-vdW-DF2": {"copies_by_their_bonds": {"F to 1 Mo and 1 Si": 5, "F to 1 Si": 4, "F to 1 Mo": 1}, "bonds_to_the_slab_Å": {"F–Mo": "1.94 to 2.35", "F–Si": "1.64 to 1.75"}, "to_the_nearest_other_copy_Å": "2.39 to 3.51", "mean_bader_charge_e": -0.82, "work_function_eV": 6.17, "largest_move_of_a_slab_atom_Å": 0.56, "the_last_copy_is_bonded": "F to 1 Si", "the_last_copy's_wavenumbers_cm-1": "103 161 594", "structure_Å": "F 6.01 3.46 2.18; F 2.00 2.09 2.04; F 9.24 1.29 1.38; F 8.22 6.10 1.37; F -3.11 9.15 1.48; F -2.18 4.34 1.35; F 1.09 10.63 1.39; F -0.13 6.95 2.19; F 12.07 0.00 1.92; F 4.07 8.33 2.05"}}, {"copies": 14, "per_nm²": 11.2, "mean_of_all_copies_eV": {"rev-vdW-DF2": -3.47, "r²SCAN+rVV10": -3.65, "optB88-vdW": -3.56, "RPBE": -3.12}, "in_rev-vdW-DF2": {"copies_by_their_bonds": {"F to 1 Mo and 1 Si": 7, "F to 1 Si": 4, "F to 1 Mo": 3}, "bonds_to_the_slab_Å": {"F–Mo": "1.93 to 2.40", "F–Si": "1.60 to 1.77"}, "to_the_nearest_other_copy_Å": "2.38 to 3.01", "mean_bader_charge_e": -0.77, "work_function_eV": 6.83, "largest_move_of_a_slab_atom_Å": 1.21, "the_last_copy_is_bonded": "F to 1 Mo and 1 Si", "the_last_copy's_wavenumbers_cm-1": "214 233 474", "structure_Å": "F 6.22 3.33 2.26; F 1.28 3.12 1.63; F 2.32 1.13 2.59; F 4.21 8.43 2.22; F 8.18 6.05 1.31; F -0.23 6.89 1.98; F -1.12 10.19 1.43; F 1.57 8.99 1.88; F -2.25 4.28 1.41; F 9.13 1.29 1.45; F -3.21 9.01 1.38; F -0.15 0.14 1.96; F 5.08 5.85 1.91; F 2.06 5.84 1.39"}}, {"copies": 17, "per_nm²": 13.6, "mean_of_all_copies_eV": {"rev-vdW-DF2": -3.37, "r²SCAN+rVV10": -3.58, "optB88-vdW": -3.45, "RPBE": -2.98}, "in_rev-vdW-DF2": {"copies_by_their_bonds": {"F to 1 Mo and 1 Si": 13, "F to 1 Si": 3, "F to 1 Mo": 1}, "bonds_to_the_slab_Å": {"F–Mo": "1.98 to 2.36", "F–Si": "1.59 to 1.79"}, "to_the_nearest_other_copy_Å": "2.32 to 2.77", "mean_bader_charge_e": -0.8, "work_function_eV": 6.29, "largest_move_of_a_slab_atom_Å": 1.59, "the_last_copy_is_bonded": "F to 1 Mo and 1 Si", "the_last_copy's_wavenumbers_cm-1": "287 357 442", "structure_Å": "F 1.96 1.89 1.99; F -0.02 -0.04 1.84; F 9.28 1.31 1.39; F 2.10 5.68 1.47; F 4.02 3.19 1.36; F -1.29 7.07 1.80; F 8.24 6.11 1.28; F -3.29 9.07 1.38; F 3.99 8.38 2.04; F 6.47 2.53 2.83; F -1.18 10.15 1.38; F 5.81 4.65 1.74; F 6.23 7.35 1.38; F 7.20 0.21 1.25; F 0.97 7.80 1.73; F -0.22 3.10 1.48; F 9.83 4.42 1.32"}}, {"copies": 19, "per_nm²": 15.2, "mean_of_all_copies_eV": {"rev-vdW-DF2": -3.26, "r²SCAN+rVV10": -3.47, "optB88-vdW": -3.33, "RPBE": -2.86}, "in_rev-vdW-DF2": {"copies_by_their_bonds": {"F to 1 Mo and 1 Si": 10, "F to 1 Mo": 5, "F to 1 Si": 4}, "bonds_to_the_slab_Å": {"F–Mo": "1.88 to 2.56", "F–Si": "1.60 to 1.74"}, "to_the_nearest_other_copy_Å": "2.22 to 2.68", "mean_bader_charge_e": -0.75, "work_function_eV": 7.37, "largest_move_of_a_slab_atom_Å": 0.7, "the_last_copy_is_bonded": "F to 1 Mo", "the_last_copy's_wavenumbers_cm-1": "197 212 533", "structure_Å": "F -0.74 2.06 1.22; F -1.41 5.17 2.23; F 8.35 6.01 1.39; F 7.12 0.14 1.33; F 5.12 5.86 1.86; F 11.88 -0.16 2.08; F 4.83 1.09 1.96; F 0.89 3.99 1.78; F 3.62 3.40 1.60; F 1.50 1.62 1.24; F 7.02 7.96 2.09; F 3.96 8.39 2.22; F 2.26 5.97 1.33; F -3.17 10.27 1.18; F 0.60 7.55 1.33; F -1.49 8.73 1.40; F 6.15 3.45 2.11; F 9.28 0.98 1.17; F 8.68 3.36 1.87"}}, {"copies": 21, "per_nm²": 16.8, "each_further_copy_eV": {"rev-vdW-DF2": -2.3, "r²SCAN+rVV10": -2.47, "optB88-vdW": -2.33, "RPBE": -1.86, "range": "0.61 eV, 27% of their mean size (0.17 eV without RPBE)", "signs": "agree"}, "mean_of_all_copies_eV": {"rev-vdW-DF2": -3.17, "r²SCAN+rVV10": -3.38, "optB88-vdW": -3.24, "RPBE": -2.77}, "in_rev-vdW-DF2": {"copies_by_their_bonds": {"F to 1 Si": 8, "F to 1 Mo": 7, "F to 1 Mo and 1 Si": 6}, "bonds_to_the_slab_Å": {"F–Mo": "1.85 to 2.52", "F–Si": "1.58 to 1.67"}, "to_the_nearest_other_copy_Å": "2.29 to 2.61", "mean_bader_charge_e": -0.72, "work_function_eV": 7.87, "largest_move_of_a_slab_atom_Å": 0.75, "the_last_copy_is_bonded": "F to 1 Mo and 1 Si", "the_last_copy's_wavenumbers_cm-1": "193 315 580", "structure_Å": "F 0.63 4.39 1.83; F 1.65 8.99 1.75; F 3.76 4.44 1.06; F 4.14 8.53 2.23; F 5.34 6.12 1.86; F -1.83 5.14 1.54; F 5.96 3.61 1.87; F 6.92 8.11 1.88; F 1.61 2.07 2.29; F -0.96 9.87 1.50; F 9.22 0.79 1.49; F -2.51 7.94 1.87; F -1.33 2.66 1.52; F 4.17 1.96 1.90; F 6.88 1.08 1.58; F -0.06 0.12 1.82; F 8.04 5.96 1.33; F -3.19 10.41 1.27; F 8.34 3.36 1.99; F -0.01 7.03 1.78; F 2.18 6.10 1.10"}}], "denser_layers": "With 22 copies DFT's relaxations left no such layer: one of the slab's atoms left its site (7 starts). So the last row is where the search ended, and a real layer may saturate before or after it.", "lower_structures": ["In rev-vdW-DF2, with 14 in the cell, a start in which one of the slab's atoms left its site ended 0.86 eV a cell lower, so that layer is at best metastable.", "In rev-vdW-DF2, with 17 in the cell, a start in which one of the slab's atoms left its site ended 2.16 eV a cell lower, so that layer is at best metastable.", "In rev-vdW-DF2, with 21 in the cell, a start in which one of the slab's atoms left its site ended 3.04 eV a cell lower, so that layer is at best metastable."], "whether_the_methods_agree_on_further_copies": {"margin_eV": 0.05, "on_each_member's_sign": {"agree": 5, "disagree": 0}, "on_each_pair's_order": {"agree": 8, "disagree": 0, "too_close_to_tell": 2}}, "doubts": ["Some of these results are doubtful; see the notes after them."], "notes_on_the_results": {"doubts": ["With 14, 17 in the cell, atoms of the slab move by up to 1.6 Å, which the listed structures don't show. So those energies include a lifting of atoms or a rebuilding of the face, which wasn't searched for itself. They can lie several eV a cell above the lowest, so no further copy's energy is listed between such a row and the next."]}, "run_times": ["a search for a fragment's layers with the learned potential PET-MAD (112 atoms): 5,053 s on 16 vCPUs (AMD EPYC).", "anneals by molecular dynamics, and relaxations with a learned potential, and not DFT, 10 runs (85 to 108 atoms): 96 to 164 s each on one shared H100.", "relaxations with a learned potential, and not DFT, 10 runs (85 to 108 atoms): 1 to 5 s each on one shared H100.", "rev-vdW-DF2 relaxation of a slab in our DFT code, 42 runs (84 to 108 atoms): 23 to 838 s each on 16 vCPUs (AMD EPYC, Intel Xeon).", "rev-vdW-DF2 single point on a slab in our DFT code, with a search for lower electronic states, 10 runs (84 to 105 atoms): 35 to 587 s each on 16 vCPUs (AMD EPYC, Intel Xeon).", "r²SCAN+rVV10 single point on a slab in our DFT code, with a search for lower electronic states, 9 runs (84 to 105 atoms): 97 to 251 s each on 16 vCPUs (AMD EPYC, Intel Xeon).", "optB88-vdW single point on a slab in our DFT code, with a search for lower electronic states, 9 runs (84 to 105 atoms): 34 to 114 s each on 16 vCPUs (AMD EPYC, Intel Xeon).", "RPBE single point on a slab in our DFT code, with a search for lower electronic states, 9 runs (84 to 105 atoms): 32 to 101 s each on 16 vCPUs (AMD EPYC, Intel Xeon).", "rev-vdW-DF2 force constants of an adsorbate by finite differences in our DFT code, 8 runs (85 to 105 atoms): 57 to 239 s each on 16 vCPUs (AMD EPYC, Intel Xeon)."]}